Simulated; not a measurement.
{"formula": "Mn2CoInC", "space_group": "P4/mmm", "property": "Bader charges", "method": {"name": "r²SCAN, with Bader's analysis of the density", "program": "our DFT code", "known_error": "In our tests on over 100 crystals, our DFT code's and VASP's mean charges of an element differed by 0.01 e in the median, and by about 0.3 e at most, in perchlorates, where our DFT code's match a calculation with all the electrons."}, "notes": ["A Bader charge is not an oxidation state: in a salt it's usually smaller, and in an alloy it also counts how the atoms share the space.", "Our own script averages the atoms' charges, and gives any maximum of the density on a bond between two like atoms of a non-metal or metalloid to those atoms.", "Electrons between the atoms, as in an electride, count as an atom's unless the density has a maximum there.", "The remaining notes are on the crystal's structure and ground state.", "r²SCAN puts the magnetic metals Cr, Fe and Co too low in energy beside many of their compounds, so one that has been made can seem unstable, most of all where that element is among its competing phases.", "r²SCAN can give a metal moments that are too large, or that the real one lacks, and can choose the wrong order.", "r²SCAN's large moments on Mn made several metals' volumes over 5% too large in our tests."], "structure": {"cell": {"a": 4.053, "c": 3.882}, "sites": [["Mn", "2e", 0, 0.5, 0.5], ["Co", "1a", 0, 0, 0], ["In", "1c", 0.5, 0.5, 0], ["C", "1b", 0, 0, 0.5]], "relaxed_in": "r²SCAN", "starting_structure": "a calculated one from the Alexandria database"}, "values": {"mean_charges_e": {"Mn": 0.74, "Co": 0.18, "In": -0.16, "C": -1.51}, "mean_basin_volumes_Å3": {"Mn": 11.1, "Co": 12.1, "In": 19.3, "C": 10.1}}, "ground_state": {"method": "r²SCAN", "program": "our DFT code", "energy_above_hull_meV_per_atom": 109, "magnetic_order": "ferromagnetic"}, "run_times": {"this_property": ["Our DFT code, r²SCAN single point with Bader charges (5 atoms, 1,728 k-points, spin-polarised): 58 s on 4 vCPUs (AMD EPYC)."]}}